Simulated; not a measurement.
{"formula": "K3NbSe4", "space_group": "Pnma", "property": "dielectric response", "method": {"name": "r²SCAN perturbation theory for the field, and r²SCAN+rVV10 finite displacements for the vibrations, at 0 K", "program": "dft", "known_error": "In our tests against measurements, in r²SCAN, electronic permittivities under 5, in transition metals' compounds, were typically 10% off (4 crystals), and static ones under 20 were 4% off (85, mostly measured at room temperature)."}, "notes": ["The indices and the reflectance, at normal incidence, hold well below the gap and above the vibrations, and the polarisability is by Clausius and Mossotti's relation. A single permittivity is a mean over directions, and the single index and the reflectance follow from the mean electronic permittivity. The principal indices are listed lowest first, and the birefringence is their spread.", "Tensors have x along a and y in the plane of a and b, and a Born tensor is that of the atom at its site's listed position, with a row for each direction of the field. An element's sites are numbered in the structure's order.", "The listed frequencies are harmonic, at Γ and transverse, with each degenerate set given once. Stability away from Γ wasn't calculated.", "The remaining notes are on the crystal's structure and ground state.", "The gap in r²SCAN+rVV10 is typically 20 to 30% too narrow, by our tests."], "values": {"static_permittivity": 8.24, "electronic_permittivity": 4.21, "ionic_permittivity": 4.03, "refractive_index": 2.05, "principal_refractive_indices": [2.025, 2.04, 2.087], "birefringence": 0.062, "reflectance_below_the_gap": 0.119, "electronic_polarisability_Å3_per_formula_unit": 31.5, "static_permittivity_tensor": [[6.88, 0, 0], [0, 10.7, 0], [0, 0, 7.14]], "electronic_permittivity_tensor": [[4.16, 0, 0], [0, 4.36, 0], [0, 0, 4.1]], "born_charges_e": [{"site": "K1", "mean": 1.37, "tensor": [[1.47, 0, 0.02], [0, 1.14, 0], [-0.1, 0, 1.51]]}, {"site": "K2", "mean": 1.12, "tensor": [[1.09, -0.27, -0.06], [-0.04, 1.22, -0.06], [-0.16, -0.09, 1.04]]}, {"site": "Nb", "mean": 2.35, "tensor": [[2.21, 0, 0.08], [0, 2.57, 0], [-0.21, 0, 2.26]]}, {"site": "Se1", "mean": -1.49, "tensor": [[-0.81, 0, 0.15], [0, -0.74, 0], [0.19, 0, -2.91]]}, {"site": "Se2", "mean": -1.45, "tensor": [[-2.51, 0, 0.77], [0, -0.77, 0], [0.48, 0, -1.08]]}, {"site": "Se3", "mean": -1.51, "tensor": [[-1.27, -0.67, -0.3], [-1.03, -2.32, -0.55], [-0.32, -0.68, -0.93]]}], "infrared_active_frequencies_cm-1": [34, 39, 51, 55, 55, 57, 65, 74, 86, 91, 91, 92, 99, 99, 105, 110, 112, 113, 115, 115, 118, 120, 121, 130, 133, 135, 143, 144, 255, 255, 322, 325, 325, 329, 332], "permittivity_that_each_adds": [0.02, 1.01, 0.08, 0.0, 0.01, 0.0, 0.37, 0.0, 0.21, 0.26, 0.0, 0.55, 0.02, 0.0, 0.05, 0.03, 0.01, 0.24, 0.1, 0.19, 0.02, 0.0, 0.05, 0.04, 0.11, 0.17, 0.02, 0.13, 0.0, 0.0, 0.06, 0.08, 0.13, 0.03, 0.03], "other_optical_frequencies_cm-1": [27, 31, 34, 39, 44, 45, 46, 51, 54, 54, 54, 55, 60, 62, 63, 66, 68, 69, 77, 82, 87, 88, 89, 90, 96, 101, 102, 102, 103, 104, 105, 109, 110, 111, 111, 112, 112, 116, 119, 125, 126, 127, 130, 132, 136, 139, 140, 141, 142, 255, 256, 322, 324, 327, 327, 335, 336, 337], "highest_polar_longitudinal_frequency_cm-1": 340}, "structure": {"cell": {"a": 9.597, "b": 11.005, "c": 9.659}, "sites": [["K", "4c", 0.1298, 0.25, 0.0886], ["K", "8d", 0.0562, 0.5457, 0.2923], ["Nb", "4c", 0.2122, 0.25, 0.5156], ["Se", "4c", 0.19, 0.25, 0.7624], ["Se", "4c", 0.4824, 0.25, 0.0848], ["Se", "8d", 0.1657, 0.5698, 0.9479]], "relaxed_in": "r²SCAN+rVV10", "starting_structure": "a calculated one from the Materials Project"}, "ground_state": {"method": "r²SCAN+rVV10", "program": "dft", "energy_above_hull_meV_per_atom": 0, "magnetic_order": "none"}, "notes_on_the_results": {"notes": ["Of the 4.03 that the ions add to the mean permittivity, 1.01 comes from the vibration at 39 cm⁻¹ (kinetic energy 77% Se and 23% K), 0.55 from that at 92 cm⁻¹ (72% K and 27% Se) and 0.37 from that at 65 cm⁻¹ (67% K and 31% Se). The polar vibrations' mean frequency, weighted by what each adds and taken over inverse squares, is 63 cm⁻¹.", "The lowest optical vibration's kinetic energy is 76% Se and 21% K, and the highest one's 57% Nb and 43% Se.", "The structure's symmetry forbids piezoelectricity."]}, "run_times": {"this_property": ["r²SCAN+rVV10 finite-difference Γ-point phonons with their ground state (32 atoms, 3×3×3 k-mesh): 10 min on 16 vCPUs (Intel Xeon).", "r²SCAN DFPT permittivity and Born charges with their ground state (32 atoms, 3×3×3 k-mesh, further k-points of its own for the field's response): 2.6 min on 16 vCPUs (Intel Xeon).", "Together these used 3.5 vCPU-hours."]}}